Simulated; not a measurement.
{"title": "First ligand exchange, on α-cristobalite SiO₂(101) with 4.9 single silanols per nm²: SiMe(OMe)₃ binds at O–H and loses OMe as MeOH, helped by one MeNH₂ from the gas, which passes the proton on", "sort": "first ligand exchange", "process": "Steps of this sort occur in a precursor's half-cycle of atomic layer deposition. These molecules and this surface are one of many combinations that were calculated for comparison, and need not be a working process.", "equation": "O–H* + SiMe(OMe)₃ + MeNH₂ → O–SiMe(OMe)₂* + MeOH + MeNH₂", "notation": "A star marks what is bound to the surface. Me is methyl and OMe is methoxo. Energies from the gas include the helping molecule's own adsorption.", "surface": "α-cristobalite SiO₂(101) with 4.9 single silanols per nm²", "molecules": ["SiMe(OMe)₃, trimethoxy(methyl)silane", "MeNH₂, methylamine", "MeOH, methanol"], "series": [{"series": "on α-cristobalite SiO₂(101) with 4.9 single silanols per nm²: a precursor of Si binds at O–H and loses OMe as MeOH, helped by one MeNH₂ from the gas, which passes the proton on", "what_changes": "the rest of the precursor", "here": "SiMe(OMe)₃"}, {"series": "on α-cristobalite SiO₂(101) with 4.9 single silanols per nm²: SiMe(OMe)₃ binds at O–H and loses OMe as MeOH, with or without a helper, whose own adsorption counts in energies from the gas", "what_changes": "the helping molecule", "here": "one MeNH₂ from the gas, which passes the proton on"}], "method": {"slab": "The slab was cut from the bulk crystal, with two sheets of tetrahedra. Its lowest layers are held at the bulk's places, and their cut bonds are capped with H. Its top was annealed with the learned potential PET-MAD-S 1.6, and r²SCAN+rVV10 then chose among several forms. The cell has r²SCAN+rVV10's own lattice constants. For this record DFT relaxed all but the 40 held atoms of the slab's 112 (Si₃₂H₁₆O₆₄), in a periodic cell of 12.86 by 12.86 Å at 99° (1.63 nm²) that is 27.5 Å high. Any DFT that went into making the slab beforehand, as for its lattice constants, was done in our DFT code, another plane-wave PAW code.", "dft": "Plane-wave PAW DFT in VASP 6.6.1, with a cutoff of 500 eV, the Γ point alone, Gaussian smearing of 0.01 eV and a dipole correction. Each gas is one molecule in a box, at the same cutoff. The PAW datasets are VASP's C_GW_new, H_GW, N_GW_new, O_GW_new and Si, whose projectors are applied in real space on slabs. Structures were converged on r²SCAN+rVV10's own forces, to 0.03 eV/Å unless a doubt says otherwise, by our optimiser, in which a learned potential only chooses the next point. Each energy is then a single point from a fresh start, with its total moment held at a whole number. Where a closed shell on a slab had orbitals that polarise easily, or a narrow gap, a start with opposed moments was tried too, and a triplet if that won, if the gap was narrow or, in r²SCAN+rVV10, if one atom had filled and empty levels close together. A molecule with a small gap was tried at other total moments. Other methods began from r²SCAN+rVV10's moments, and on a slab kept an open shell's total. The lowest state is given, and that search can miss a lower one. The values in HSE06-D3(BJ), rev-vdW-DF2 and RPBE are such single points on r²SCAN+rVV10's structures, and not those methods' own minima or saddles. RPBE has no dispersion term, so can put a state that dispersion binds, as it does a large adsorbed molecule, far too high. Short launches in RPBE start each run, seed its spins, and print the charges of r²SCAN+rVV10's orbitals, which they then hold still. Their energies and forces, of which VASP can warn, aren't used.", "search": "Paths were searched with the potential PET-MAD (PET-MAD-S 1.6, learned from r²SCAN without spin), with D3(BJ) added. From 4 choices of reacting atoms it relaxed 224 poses with the bonds half made, tried to climb from 33 of them to saddles, and drove the bonds from 52 other starts, and found 13 paths, repeats included. A second learned potential made 184 further searches for saddles and relaxed 200 poses of the adsorbed gas. The path that is given began as the second potential's proposal. 9 of the lowest paths were then tried in DFT. The record gives one that runs downhill from the gas if there is one, and otherwise the lowest, preferring those without side reactions. Each saddle has a negative curvature in DFT, and was followed down on both sides. A lower path, or another reaction altogether, may exist. Any barrier between the gas and the path's start wasn't searched for in DFT.", "clusters": "A value “on a cluster” is the slab's in HSE06-D3(BJ), plus the named method's less HSE06-D3(BJ)'s on C5H21NO4Si2, which is cut from each structure around the reacting atoms, with H on its 3 cut bonds. A gas is its own cluster. Those runs are PySCF's, all-electron and scalar-relativistic (X2C), with density fitting and no counterpoise correction. The functionals are in x2c-TZVPPall with added diffuse functions, and the VV10 and rVV10 terms are evaluated on densities that were converged without them. Whatever the cluster leaves out, such as most of a molecule's binding by dispersion, stays the hybrid's. As a test of the cut, the change from r²SCAN+rVV10 to HSE06-D3(BJ) in the barrier differs by 0.03 eV between cluster and slab, or 6% of that value. In six other cases, ωB97M-V's values on a cluster lay a mean 0.07 eV (6%) from its values on the whole slab in our DFT code, mostly binding more, and 0.19 eV (25%) for one adsorption.", "zero_point_terms": "They are harmonic, from the vibrations of 13 atoms at and around the reacting bonds, with all the others held. Each is for r²SCAN+rVV10's own states, and needn't suit a method whose value is between others. None is given for a value whose free molecule isn't wholly among those atoms. DFT's are from central differences of 0.03 Å, which soften the turning of an X–H, so that a free H₂'s or HF's reads up to about 200i cm⁻¹. "}, "known_errors": ["This sort of step missed our check against measurements. Against 4 measured apparent activation energies, of silanes with silica's OH and of water with Al–CH₃, with zero-point terms added, r²SCAN+rVV10 was off by 0.27 eV on average (31% of their mean size), and too low in 2. On the same structures the error was 0.26 eV (30%) in HSE06-D3(BJ), 0.28 eV (33%) in rev-vdW-DF2, 0.48 eV (56%) in RPBE. Of 5 differences over 0.3 eV between those cases, r²SCAN+rVV10 had the right sign in 3, and was off by 0.45 eV (55%) on average. One reference was measured in supercritical CO₂, and one is our slope through two measured rates. No barrier of a metal precursor, or on a nitride, was checked. As a rough test of energies, one molecule's ligand exchanges in r²SCAN+rVV10 released this share of a whole cycle's measured heat, which includes the film's condensation: 72% for Al₂O₃. These checks, and any counts of repeated searches, are from calculations in our DFT code, another code. On our DFT code's structures for 81 cases, VASP's barriers and energies differed from that code's by a mean 0.016 eV in r²SCAN+rVV10 (1.4% of their mean size), by 0.009 eV or less in HSE06-D3(BJ) and RPBE (under 1%), and by 0.031 eV in rev-vdW-DF2 (3%). In the 38 quickest of 64 cases that were repeated whole, r²SCAN+rVV10's values differed by a median 0.013 eV (1%). But three of those searches ended with another path or site, and had values up to fourfold, or 1.5 eV, apart.", "In 97 random steps of this kind, searched with one potential, a second search with twice the tries found a path more than 0.1 eV lower, or one with no barrier, in 16, where barriers averaged 0.9 eV. Three slower ones hadn't ended, and neither search can find a mechanism that wasn't among its routes.", "In our DFT code, a finer k-mesh moved barriers and reaction energies by under 0.01 eV on average (under 1%), and by 0.17 eV at most.", "Energies are electronic ones, extrapolated to no smearing, with no zero-point, thermal or entropy terms and no spin–orbit coupling. They hold for this slab and coverage, and the slab's size wasn't varied for this case."], "reacting_bonds": {"site_and_mechanism": "at an OH bonded to one Si, with that group's own hydrogen, with MeNH₂ passing the proton on", "bonds_to_form": ["H109–N134", "H138–O124", "Si113–O105"], "bonds_to_break": ["N134–H138", "O105–H109", "Si113–O124"]}, "outcome": "Two saddles were found on the path. The path's largest rise is from the adsorbed complex to the products apart.", "values": [{"quantity": "barrier", "definition": "The energy of saddle 1 less that of the adsorbed complex. It's the path's largest rise from a minimum to a later saddle. The path itself starts 0.14 eV above the latter, and no barrier between those two was calculated. In rev-vdW-DF2, another of the path's saddles or minima gives a larger value, which is the one given.", "eV": {"r²SCAN+rVV10": 0.58, "HSE06-D3(BJ)": 0.75, "rev-vdW-DF2": 0.64, "RPBE": 1.21, "ωB97M-V on a cluster": 0.76}, "agreement": "The slab's 3 methods with dispersion span 0.17 eV, or 29% of r²SCAN+rVV10's value.", "zero_point_term_to_add_eV": {"r²SCAN+rVV10": 0.01}}, {"quantity": "saddle's energy from the gas", "definition": "The energy of saddle 1 less that of the reactants apart. It's negative where the saddle lies below the gas's level. In rev-vdW-DF2, another of the path's saddles or minima gives a larger value, which is the one given.", "eV": {"r²SCAN+rVV10": -1.28, "HSE06-D3(BJ)": -1.15, "rev-vdW-DF2": -1.15, "RPBE": 0.72, "ωB97M-V on a cluster": -1.15}, "agreement": "The slab's 3 methods with dispersion agree on the sign, and span 0.13 eV, or 10% of r²SCAN+rVV10's value. RPBE, without dispersion, has the opposite sign to r²SCAN+rVV10."}, {"quantity": "reverse barrier", "definition": "The energy of saddle 1 less that of the path's end. It's the largest such rise on the way back from the path's end. In rev-vdW-DF2, another of the path's saddles or minima gives a larger value, which is the one given.", "eV": {"r²SCAN+rVV10": 0.5, "HSE06-D3(BJ)": 0.6, "rev-vdW-DF2": 0.44, "RPBE": 0.65, "ωB97M-V on a cluster": 0.6}, "agreement": "The slab's 3 methods with dispersion span 0.16 eV, or 32% of r²SCAN+rVV10's value.", "zero_point_term_to_add_eV": {"r²SCAN+rVV10": -0.01}}, {"quantity": "largest rise", "definition": "Each method's own largest rise from one state to a later one, between the reactants and the products, among the states that it calculated. In r²SCAN+rVV10 it's from the adsorbed complex to the products apart.", "eV": {"r²SCAN+rVV10": 1.27, "HSE06-D3(BJ)": 1.22, "rev-vdW-DF2": 1.24, "RPBE": 1.21, "ωB97M-V on a cluster": 1.25}, "agreement": "The slab's 3 methods with dispersion span 0.05 eV, or 4% of r²SCAN+rVV10's value."}, {"quantity": "adsorption energy", "definition": "The energy of the adsorbed complex less that of the reactants apart. It's negative where the gas binds, before it reacts. Only places near the reacting sites were searched.", "eV": {"r²SCAN+rVV10": -1.85, "HSE06-D3(BJ)": -1.9, "rev-vdW-DF2": -1.79, "RPBE": -0.49, "ωB97M-V on a cluster": -1.91}, "agreement": "The slab's 3 methods with dispersion agree on the sign, and span 0.11 eV, or 6% of r²SCAN+rVV10's value. RPBE, without dispersion, has the same sign as r²SCAN+rVV10."}, {"quantity": "reaction energy", "definition": "The energy of the products apart less that of the reactants apart. It's negative where the step releases energy. The surface after was relaxed from this path's end, and may not be in its lowest form.", "eV": {"r²SCAN+rVV10": -0.58, "HSE06-D3(BJ)": -0.67, "rev-vdW-DF2": -0.54, "RPBE": -0.12, "ωB97M-V on a cluster": -0.65}, "agreement": "The slab's 3 methods with dispersion agree on the sign, and span 0.13 eV, or 22% of r²SCAN+rVV10's value. RPBE, without dispersion, has the same sign as r²SCAN+rVV10."}, {"quantity": "reaction energy to the lowest product found", "definition": "The same equation's energy, to the lowest product of a separate search over sites and conformers, which a learned potential proposed and DFT relaxed. No path to that product was calculated. This case's series take this value. Its route or site, before it relaxed: at an OH bonded to one Si, with that group's own hydrogen, with MeNH₂ passing the proton on. In it O98 is bonded to Si74 and Si113; Si113 is bonded to O98, O129, O124 and C114.", "eV": {"r²SCAN+rVV10": -0.83, "HSE06-D3(BJ)": -0.94, "rev-vdW-DF2": -0.78, "RPBE": -0.22}, "agreement": "The slab's 3 methods with dispersion agree on the sign, and span 0.16 eV, or 19% of r²SCAN+rVV10's value. RPBE, without dispersion, has the same sign as r²SCAN+rVV10."}, {"quantity": "reaction energy before anything leaves", "definition": "The energy of the path's end less that of the reactants apart.", "eV": {"r²SCAN+rVV10": -1.78, "HSE06-D3(BJ)": -1.74, "rev-vdW-DF2": -1.59, "RPBE": 0.07, "ωB97M-V on a cluster": -1.75}, "agreement": "The slab's 3 methods with dispersion agree on the sign, and span 0.19 eV, or 11% of r²SCAN+rVV10's value. RPBE, without dispersion, has the opposite sign to r²SCAN+rVV10."}, {"quantity": "desorption energy of what leaves", "definition": "The energy of the products apart less that of the path's end. It includes the surface's relaxation afterwards, and no barrier to it was searched for.", "eV": {"r²SCAN+rVV10": 1.2, "HSE06-D3(BJ)": 1.07, "rev-vdW-DF2": 1.04, "RPBE": -0.19, "ωB97M-V on a cluster": 1.09}, "agreement": "The slab's 3 methods with dispersion agree on the sign, and span 0.16 eV, or 13% of r²SCAN+rVV10's value. RPBE, without dispersion, has the opposite sign to r²SCAN+rVV10."}], "notes": ["Where two minima follow each other on the path, the saddle between them wasn't located. They can differ in conformation or in bonding.", "No rate is given, since the barrier or the vibrations that were calculated don't support one.", "HSE06-D3(BJ)'s exact exchange is on VASP's coarser grid (PRECFOCK = Fast). "], "states": {"about": "All of these are r²SCAN+rVV10's, unless a key names another method. An atom's number is its place in the cell, and a bonded neighbour is any atom within about 1.3 times the sum of the covalent radii, which at a saddle can be a mere contact. Energies count from the surface before the step, with any arriving gas far away. An imaginary wavenumber is from DFT's curvature along a direction that the optimiser's model gave, so its size is roughly a lower limit. Stiff vibrations are the harmonic ones above 1300 cm⁻¹, of the atoms around the reacting bonds alone. A slab's gap and edges are those of the whole thin slab at its k-points, surface states and underside included, so they aren't the material's own. Where a molecule has no bound empty level, its LUMO is a state of its box. The dipole is the whole cell's, and is positive where its positive end is on top. Bader's charges are from VASP's smooth valence density, in basins that critic2 found, and in tests lay up to 0.23 e from those of our DFT code (about 6% of Si's, and 10% of H's). ", "in_order": [{"state": "the surface before the step", "is": "a minimum", "lengths_Å": {"O105–H109": 0.96}, "stiff_vibrations_per_cm": [3773], "bonded_neighbours_Å": {"O105": "H109 0.96, Si81 1.63", "H109": "O105 0.96"}, "bader_charges_e": {"O105": -1.49, "H109": 0.69}, "gap_eV": {"r²SCAN+rVV10": 6.71, "HSE06-D3(BJ)": 7.75}, "band_edges_from_the_vacuum_eV": {"r²SCAN+rVV10": {"highest_filled": -8.31, "lowest_empty": -1.6}, "HSE06-D3(BJ)": {"highest_filled": -9.2, "lowest_empty": -1.44}}, "dipole_e_Å": -0.1}, {"state": "the first arriving gas", "is": "a molecule of SiC₄H₁₂O₃", "lengths_Å": {"Si113–O124": 1.63}, "bonded_neighbours_Å": {"Si113": "O124 1.63, O119 1.63, O129 1.64, C114 1.85", "O124": "C123 1.42, Si113 1.63"}, "bader_charges_e": {"Si113": 3.12, "O124": -1.39}, "homo_lumo_gap_eV": {"r²SCAN+rVV10": 6.63, "HSE06-D3(BJ)": 7.18}}, {"state": "the second arriving gas", "is": "a molecule of CH₅N", "lengths_Å": {"N134–H138": 1.01}, "stiff_vibrations_per_cm": [1331, 1656, 3470, 3550], "bonded_neighbours_Å": {"N134": "H139 1.01, H138 1.01, C133 1.46", "H138": "N134 1.01"}, "bader_charges_e": {"N134": -1.16, "H138": 0.39}, "homo_lumo_gap_eV": {"r²SCAN+rVV10": 5.5, "HSE06-D3(BJ)": 6.0}}, {"state": "the adsorbed complex", "is": "a minimum off the path, the lowest that was found with the gas whole, which may lie at another site", "energy_eV": -1.85, "lengths_Å": {"H138–O124": 4.52, "N134–H138": 1.01, "Si113–O124": 1.65, "N134–H110": 1.56, "O119–H111": 1.74}, "stiff_vibrations_per_cm": [1319, 1650, 3443, 3522, 3763], "bonded_neighbours_Å": {"H110": "O106 1.05", "H111": "O107 0.98", "Si113": "O129 1.64, O119 1.64, O124 1.65, C114 1.83", "O119": "C118 1.44, Si113 1.64", "O124": "C123 1.44, Si113 1.65", "N134": "H138 1.01, H139 1.02, C133 1.47", "H138": "N134 1.01"}, "bader_charges_e": {"H110": 0.65, "H111": 0.68, "Si113": 3.1, "O119": -1.38, "O124": -1.39, "N134": -1.19, "H138": 0.42, "sum over the atoms from the gas": 0.16}, "gap_eV": {"r²SCAN+rVV10": 5.55, "HSE06-D3(BJ)": 6.29}, "dipole_e_Å": 0.82}, {"state": "the path's start", "is": "a minimum", "energy_eV": -1.71, "lengths_Å": {"H109–N134": 1.48, "H138–O124": 2.24, "Si113–O105": 3.57, "N134–H138": 1.02, "O105–H109": 1.08, "Si113–O124": 1.64}}, {"state": "saddle 1", "is": "a saddle", "energy_eV": -1.28, "lengths_Å": {"H109–N134": 1.09, "H138–O124": 1.9, "Si113–O105": 2.22, "N134–H138": 1.02, "O105–H109": 1.55, "Si113–O124": 1.67}, "angles_deg": {"H138–N134–H109": 100, "O105–H109–N134": 166, "N134–H138–O124": 130, "Si113–O124–H138": 131, "H109–O105–Si113": 105, "O124–Si113–O105": 85}, "stiff_vibrations_per_cm": [1313, 1599, 1629, 1679, 2409, 3300, 3392], "bonded_neighbours_Å": {"O105": "Si81 1.59, Si113 2.22", "H109": "N134 1.09", "Si113": "O124 1.67, O119 1.68, O129 1.69, O105 2.22, C114 1.86", "O124": "C123 1.43, Si113 1.67", "N134": "H138 1.02, H139 1.03, H109 1.09, C133 1.48", "H138": "N134 1.02"}, "bader_charges_e": {"O105": -1.54, "H109": 0.58, "Si113": 3.09, "O124": -1.38, "N134": -1.29, "H138": 0.52}, "gap_eV": {"r²SCAN+rVV10": 5.25, "HSE06-D3(BJ)": 6.11}, "dipole_e_Å": 0.57}, {"state": "intermediate 1", "is": "a minimum", "energy_eV": -1.57, "lengths_Å": {"H109–N134": 1.02, "H138–O124": 1.52, "Si113–O105": 1.79, "N134–H138": 1.09, "O105–H109": 2.79, "Si113–O124": 1.73}}, {"state": "intermediate 2", "is": "a minimum", "energy_eV": -1.57, "lengths_Å": {"H109–N134": 1.02, "H138–O124": 1.53, "Si113–O105": 1.79, "N134–H138": 1.08, "O105–H109": 2.81, "Si113–O124": 1.71}}, {"state": "saddle 2", "is": "a saddle", "energy_eV": -1.32, "lengths_Å": {"H109–N134": 1.02, "H138–O124": 1.19, "Si113–O105": 1.68, "N134–H138": 1.31, "O105–H109": 2.84, "Si113–O124": 1.89}, "angles_deg": {"H138–N134–H109": 107, "O105–H109–N134": 89, "N134–H138–O124": 178, "Si113–O124–H138": 113, "H109–O105–Si113": 119, "O124–Si113–O105": 80}, "stiff_vibrations_per_cm": [1309, 1457, 1640, 1722, 3441, 3508], "bonded_neighbours_Å": {"O105": "Si81 1.59, Si113 1.68", "H109": "N134 1.02", "Si113": "O105 1.68, O129 1.68, O119 1.70, O124 1.89, C114 1.92", "O124": "H138 1.19, C123 1.42, Si113 1.89", "N134": "H139 1.02, H109 1.02, H138 1.31, C133 1.47", "H138": "O124 1.19, N134 1.31"}, "bader_charges_e": {"O105": -1.62, "H109": 0.49, "Si113": 3.14, "O124": -1.3, "N134": -1.23, "H138": 0.61}, "gap_eV": {"r²SCAN+rVV10": 5.02, "HSE06-D3(BJ)": 5.87}, "dipole_e_Å": 0.49}, {"state": "the path's end", "is": "a minimum", "energy_eV": -1.78, "lengths_Å": {"H109–N134": 1.02, "H138–O124": 1.01, "Si113–O105": 1.62, "N134–H138": 1.74, "O105–H109": 3.08, "Si113–O124": 3.05}, "stiff_vibrations_per_cm": [1333, 1535, 1648, 2897, 3450, 3520], "bonded_neighbours_Å": {"O105": "Si81 1.61, Si113 1.62", "H109": "N134 1.02", "Si113": "O105 1.62, O129 1.63, O119 1.64, C114 1.85", "O124": "H138 1.01, C123 1.42", "N134": "H139 1.02, H109 1.02, C133 1.47", "H138": "O124 1.01"}, "bader_charges_e": {"O105": -1.63, "H109": 0.45, "Si113": 3.12, "O124": -1.25, "N134": -1.2, "H138": 0.68}, "gap_eV": {"r²SCAN+rVV10": 5.21, "HSE06-D3(BJ)": 6.0}, "dipole_e_Å": 0.68}, {"state": "the surface after the step", "is": "a minimum", "lengths_Å": {"Si113–O105": 1.62}, "bonded_neighbours_Å": {"O105": "Si81 1.61, Si113 1.62", "Si113": "O105 1.62, O129 1.63, O119 1.65, C114 1.84"}, "bader_charges_e": {"O105": -1.63, "Si113": 3.11}, "gap_eV": {"r²SCAN+rVV10": 6.12, "HSE06-D3(BJ)": 7.12}, "band_edges_from_the_vacuum_eV": {"r²SCAN+rVV10": {"highest_filled": -7.13, "lowest_empty": -1.01}, "HSE06-D3(BJ)": {"highest_filled": -7.97, "lowest_empty": -0.85}}, "dipole_e_Å": 0.43}, {"state": "the first leaving gas", "is": "a molecule of CH₄O", "lengths_Å": {"H138–O124": 0.96}, "stiff_vibrations_per_cm": [1355, 3801], "bonded_neighbours_Å": {"O124": "H138 0.96, C123 1.42", "H138": "O124 0.96"}, "bader_charges_e": {"O124": -1.17, "H138": 0.61}, "homo_lumo_gap_eV": {"r²SCAN+rVV10": 6.39, "HSE06-D3(BJ)": 7.06}}, {"state": "the second leaving gas", "is": "a molecule of CH₅N", "lengths_Å": {"H109–N134": 1.01}, "stiff_vibrations_per_cm": [1329, 1651, 3468, 3546], "bonded_neighbours_Å": {"H109": "N134 1.01", "N134": "H139 1.01, H109 1.01, C133 1.46"}, "bader_charges_e": {"H109": 0.4, "N134": -1.18}, "homo_lumo_gap_eV": {"r²SCAN+rVV10": 5.46, "HSE06-D3(BJ)": 5.98}}]}, "structures": {"about": "Positions in Å of the reacting groups and the atoms that hold them, with the vacuum along +z. The slab is periodic in its plane, so two bonded atoms may be printed a cell apart. The minima and saddles are r²SCAN+rVV10's.", "the path's start": "Si81 5.07 12.19 12.79; O105 4.91 11.37 14.15; H109 5.79 11.11 14.72; Si113 3.12 10.37 17.07; C114 3.21 12.19 16.92; H115 3.76 12.64 17.75; H116 3.73 12.45 15.99; H117 2.21 12.63 16.90; C118 1.78 8.46 15.64; O119 2.34 9.78 15.75; H120 0.88 8.52 15.03; H121 1.52 8.07 16.63; H122 2.50 7.80 15.15; C123 4.92 8.39 17.33; O124 4.65 9.79 17.22; H125 4.96 7.94 16.33; H126 4.17 7.88 17.93; H127 5.90 8.27 17.81; C128 2.64 10.01 19.68; O129 2.23 9.82 18.34; H130 1.98 9.41 20.32; H131 2.56 11.06 19.98; H132 3.67 9.68 19.84; C133 8.07 11.66 15.45; N134 6.96 10.71 15.54; H135 8.94 11.36 16.04; H136 8.38 11.74 14.40; H137 7.74 12.65 15.77; H138 6.59 10.64 16.48; H139 7.26 9.78 15.27", "saddle 1": "Si81 5.11 12.16 12.89; O105 5.07 11.46 14.32; H109 6.53 11.14 14.76; Si113 3.83 11.15 16.15; C114 3.49 12.96 15.87; H115 4.39 13.56 16.00; H116 3.18 13.11 14.83; H117 2.71 13.33 16.53; C118 2.39 8.87 15.65; O119 3.22 9.93 15.16; H120 2.21 8.19 14.82; H121 1.44 9.26 16.03; H122 2.89 8.32 16.45; C123 5.41 9.48 17.49; O124 5.28 10.76 16.87; H125 5.51 8.69 16.74; H126 4.55 9.26 18.13; H127 6.31 9.49 18.12; C128 2.88 11.48 18.66; O129 2.78 10.81 17.43; H130 2.12 11.07 19.34; H131 2.70 12.56 18.56; H132 3.87 11.35 19.12; C133 8.49 11.96 15.09; N134 7.44 10.94 15.31; H135 9.36 11.74 15.70; H136 8.77 11.95 14.04; H137 8.09 12.94 15.34; H138 7.07 10.95 16.26; H139 7.77 9.99 15.08", "saddle 2": "Si81 5.14 12.35 12.84; O105 5.07 11.82 14.33; H109 7.89 11.67 14.02; Si113 4.38 11.27 15.75; C114 3.05 12.66 15.73; H115 3.51 13.61 16.03; H116 2.70 12.76 14.71; H117 2.19 12.49 16.38; C118 2.70 9.19 16.28; O119 3.43 9.92 15.30; H120 2.17 8.38 15.77; H121 1.96 9.83 16.78; H122 3.37 8.75 17.03; C123 6.29 9.20 16.68; O124 5.95 10.21 15.73; H125 7.37 9.02 16.62; H126 5.77 8.27 16.43; H127 6.03 9.52 17.69; C128 3.99 12.04 18.39; O129 4.73 11.37 17.39; H130 4.46 11.82 19.35; H131 2.95 11.70 18.43; H132 3.99 13.13 18.25; C133 8.01 12.79 15.74; N134 7.96 11.50 15.03; H135 8.03 12.60 16.82; H136 8.88 13.39 15.46; H137 7.10 13.35 15.51; H138 6.91 10.81 15.38; H139 8.81 10.96 15.17", "the path's end": "Si81 5.13 12.31 12.81; O105 4.97 11.70 14.29; H109 8.04 11.71 14.05; Si113 4.16 11.71 15.70; C114 3.08 13.21 15.71; H115 3.61 14.11 15.40; H116 2.30 12.96 14.98; H117 2.60 13.38 16.68; C118 3.27 9.21 16.47; O119 3.12 10.45 15.76; H120 3.63 8.44 15.79; H121 2.28 8.93 16.85; H122 3.96 9.33 17.30; C123 6.72 8.81 16.61; O124 6.24 9.50 15.47; H125 7.80 8.64 16.55; H126 6.22 7.84 16.66; H127 6.49 9.37 17.52; C128 5.11 12.53 18.09; O129 5.20 11.68 16.95; H130 5.90 12.24 18.78; H131 4.15 12.42 18.60; H132 5.25 13.58 17.82; C133 8.06 12.69 15.84; N134 8.11 11.46 15.03; H135 8.09 12.42 16.90; H136 8.87 13.39 15.62; H137 7.11 13.19 15.66; H138 6.89 10.25 15.27; H139 9.02 11.02 15.13"}, "run_times": ["search for the step's paths with the learned potential PET-MAD and D3(BJ) (139 atoms): 24,527 s on 16 vCPUs (AMD EPYC).", "first guesses at the step's saddles with the learned potential PET-MAD and D3(BJ) (139 atoms): 773 s on 16 vCPUs (AMD EPYC).", "searches for saddles and their ends with a learned potential, and not DFT, 3 runs (139 atoms): 26 to 685 s each on one shared H100.", "relaxations with a learned potential, and not DFT, 2 runs (126 to 139 atoms): 28 to 71 s each on one shared H100.", "checks of the proposed structures with the learned potential PET-MAD and D3(BJ), 2 runs (139 atoms): 66 to 456 s each on 8 vCPUs (AMD EPYC).", "search for the lowest product with the learned potential PET-MAD and D3(BJ) (139 atoms): 637 s on 16 vCPUs (AMD EPYC).", "single points of a molecule or a capped cluster in HSE06-D3(BJ), ωB97M-V, r²SCAN+rVV10, in a triple-zeta basis, in PySCF, 6 runs (6 to 20 atoms): 20 to 139 s each on 8 vCPUs (AMD EPYC).", "single points of a molecule or a capped cluster in HSE06-D3(BJ), ωB97M-V, r²SCAN+rVV10, in a triple-zeta basis, in PySCF, 4 runs (33 atoms): 216 to 252 s each on 16 vCPUs (AMD EPYC)."]}